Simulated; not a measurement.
{"formula": "EuCoOSe", "space_group": "P6_3mc", "property": "electric field gradients and quadrupole couplings", "method": {"name": "r²SCAN", "program": "dft", "known_error": "In our tests on 74 crystals, none a known magnet or with a U, 83 quadrupole couplings lay typically 10% from the measured ones, but small ones can be far off, and in four salts with nearly degenerate d orbitals Fe's Mössbauer splittings were mostly 1.6 to 3 times too large."}, "notes": ["The gradients are for atoms at rest. Vzz is the tensor's principal value of largest size. A coupling is the size of eQVzz/h, for the isotope's tabulated quadrupole moment Q (Stone, IAEA, INDC(NDS)-0833, 2021).", "Spin–orbit coupling is left out, which can move the gradients at and beside Eu. In our tests it moved some heavy elements' by next to nothing, and Bi's in Bi₂Se₃ by over half.", "The gradients are those of the magnetic state, whose order, uneven filling of the orbitals or slight distortion can give a site a gradient or an asymmetry that the structure's symmetry forbids. Where it makes a site's atoms differ, the largest is given. An NQR line leaves out the hyperfine field of that order, which would split it.", "The remaining notes are on the crystal's structure and ground state.", "r²SCAN can make the volume of a compound of divalent Eu 5% too small.", "r²SCAN can give a metal moments that are too large, or that the real one lacks, and can choose the wrong order."], "caution": "Some of these results are doubtful; see the notes after them.", "structure": {"cell": {"a": 3.963, "c": 11.01}, "sites": [["Eu", "2b", "1/3", "2/3", 0], ["Co", "2a", 0, 0, 0.2252], ["O", "2a", 0, 0, 0.0553], ["Se", "2b", "1/3", "2/3", 0.3013]], "relaxed_in": "r²SCAN", "starting_structure": "a calculated one from the Open Quantum Materials Database"}, "values": {"sites": {"Eu": {"Vzz_1e21_V_per_m2": null}, "Co": {"Vzz_1e21_V_per_m2": 1.87, "asymmetry": 0.0, "Vzz_axis": "along c (towards a neighbouring O)", "isotope": "59Co", "quadrupole_coupling_size_MHz": 19.0, "highest_NQR_line_MHz": 4.07}, "O": {"Vzz_1e21_V_per_m2": 3.06, "asymmetry": 0.0, "isotope": "17O", "quadrupole_coupling_size_MHz": 1.9, "highest_NQR_line_MHz": 0.569}, "Se": {"Vzz_1e21_V_per_m2": -1.9, "asymmetry": 0.0}}}, "ground_state": {"method": "r²SCAN", "program": "dft", "energy_above_hull_meV_per_atom": 0, "magnetic_order": "ferrimagnetic"}, "notes_on_the_results": {"notes": ["In 10²¹ V/m², Vzz comes out as +17.8 (asymmetry 0.00) at Eu. That isn't given as a value, since the f shell isn't half full, and this calculation can't be relied on for which of its orbitals are filled.", "By Löwdin's projections, Co's d orbitals hold 7.54 electrons, and dxy + dx²−y² − (dxz + dyz)/2 − dz² is +0.29, with z along the axis of Vzz. These counts move charge from anions to cations, so they compare only between sites with like neighbours, and to about 0.03 electron. A positive imbalance makes Vzz more positive, but uneven p orbitals, which aren't counted, often outweigh it.", "At O and Se, a coarser mesh of k-points may change the gradient by up to a quarter, or by 0.04 × 10²¹ V/m² where it is small.", "The remaining notes are on the crystal's structure and ground state.", "r²SCAN puts europium's filled 4f states too high, which often closes a gap, and then makes its magnetic order unreliable. In that functional the crystal's electrons nearly fill whole bands, so the real one may well be a semiconductor."]}, "run_times": {"this_property": ["r²SCAN single point with electric field gradients, 2 runs (8 atoms, spin-polarised): 59 s (1,536 k-points) and 4.6 min (3,528 k-points) on 16 vCPUs.", "r²SCAN single point (8 atoms, 735 k-points, spin-polarised): 3.0 min on 4 vCPUs (Intel Xeon).", "Together these used 1.7 vCPU-hours."]}}